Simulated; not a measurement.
{"formula": "TaNb2W", "space_group": "P2/m", "property": "relaxed structure and formation energy", "method": {"name": "r²SCAN", "program": "dft", "known_error": "On alloys and other crystals with few anions or none in our tests, it missed measured formation enthalpies by 0.05 eV per atom and volumes by 1.5% on average. Its competing phases and elements may have used any of our builds. Put on one zero, their energies agreed within 0.13 meV per atom in nine of ten, but about one magnetic run in fifty ended in another state."}, "notes": ["A learned potential took the relaxation's first steps, and DFT finished it. No distortion of lower symmetry was looked for, except any that an order of spins or orbitals brings, so the crystal may be unstable against one.", "The values with spin–orbit coupling rest on a further run, with no atom moved. All the others leave it out.", "The hull is built from a list of measured and predicted phases of these elements, in the same method. Most of those were relaxed by a learned potential and then loosely by DFT, which in a few left the potential's cell as it was.", "In our tests the cohesive energies of 22 transition metals missed by 0.4 eV per atom on average, and a compound carries its elements' errors in proportion.", "The states at the Fermi level are averaged over about 0.1 eV.", "The formation energy is relative to bcc Ta, bcc Nb and bcc W."], "caution": "Some of these results are doubtful; see the notes after them.", "values": {"formation_energy_eV_per_atom": -0.023, "energy_above_hull_meV_per_atom": 31, "cohesive_energy_eV_per_atom": 7.22, "band_gap_eV": 0.0, "states_at_fermi_level_per_eV_per_atom": 1.02, "unenhanced_sommerfeld_coefficient_mJ_per_K2_per_mol_of_atoms": 2.41, "density_g_per_cm3": 13.16, "volume_Å3_per_atom": 17.37, "magnetic_order": "none", "formation_energy_with_spin_orbit_eV_per_atom": -0.019, "band_gap_with_spin_orbit_eV": 0.0, "states_at_fermi_level_with_spin_orbit_per_eV_per_atom": 1.04, "dimensions_of_bonding": 3, "is_polar": false, "nearest_neighbours_Å": {"Nb–Nb": 2.78, "Ta–W": 2.79}, "neighbours": {"Ta": "4 W (2 at 2.79 and 2 at 3.26 Å), 2 Ta at 2.83 Å and 8 Nb (4 at 2.86 and 4 at 3.25 Å)", "Nb": "6 Nb (4 at 2.78 to 2.83 and 2 at 3.19 to 3.33 Å), 4 W (2 at 2.82 and 2 at 3.28 Å) and 4 Ta (2 at 2.86 and 2 at 3.25 Å)", "W": "4 Ta (2 at 2.79 and 2 at 3.26 Å), 8 Nb (4 at 2.82 and 4 at 3.28 Å) and 2 W at 2.83 Å"}, "lowest_mixture_of_other_formulas": [{"formula": "TaW", "space_group": "Imma", "share_of_atoms": 0.5, "formation_energy_eV_per_atom": -0.107, "structure_is_from": "OQMD"}, {"formula": "Nb", "share_of_atoms": 0.5}], "energy_above_that_mixture_meV_per_atom": 31}, "structure": {"cell": {"a": 2.829, "b": 4.653, "c": 5.373, "beta": 100.77}, "sites": [["Ta", "1a", 0, 0, 0], ["Nb", "2n", 0.2609, 0.5, 0.7464], ["W", "1g", 0.5, 0, 0.5]], "relaxed_in": "r²SCAN", "before_relaxation": {"source": "a calculated one from the Alexandria database", "space_group": "P2/m", "cell": {"a": 2.842, "b": 4.671, "c": 5.397, "beta": 100.75}, "sites": [["Ta", "1a", 0, 0, 0], ["Nb", "2n", 0.2589, 0.5, 0.7465], ["W", "1g", 0.5, 0, 0.5]]}}, "notes_on_the_results": {"notes": ["Another structure of this formula, one from OQMD in space group F-43m, lies 11 meV per atom below the crystal. That structure has a formation energy of −0.034 eV per atom and 17.4 Å³ per atom, and is listed with 4 atoms in its primitive cell. On its own mesh of k-points, that structure's gap is zero in r²SCAN.", "No lower state came from starting with parallel or opposed spins."]}, "run_times": {"relaxation_and_ground_state": ["The learned potential PET-MAD, first guess at the structure, which DFT may not use (4 atoms): 16 s on 4 vCPUs (AMD EPYC).", "r²SCAN single point, 17 runs: from 5 s (4 atoms, 128 k-points, spin-polarised) to 20 s (8 atoms, 252 k-points, spin-polarised, light settings) on 4 vCPUs (AMD EPYC), summing to 2.7 min.", "r²SCAN single point (8 atoms, 270 k-points, spin-polarised, light settings): 6 s on 16 vCPUs (AMD EPYC).", "r²SCAN relaxation (4 atoms, 520 k-points, 6 steps): 12 s on 4 vCPUs (AMD EPYC).", "r²SCAN relaxation (4 atoms, 2,800 k-points, 7 steps): 22 s on 16 vCPUs (AMD EPYC).", "r²SCAN single point with band energies (4 atoms, 686 k-points, bands at 794 k-points): 9 s on 16 vCPUs (AMD EPYC).", "r²SCAN single point with density of states (4 atoms, 1,960 k-points): 10 s on 16 vCPUs (AMD EPYC).", "r²SCAN+SOC single point with density of states (4 atoms, 1,960 k-points): 18 s on 16 vCPUs (AMD EPYC).", "Together these used 30 vCPU-minutes."]}}